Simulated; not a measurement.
{"formula": "Sc2Pt4GaAl", "space_group": "P-3m1", "property": "orbital make-up of the electronic states", "method": {"name": "r²SCAN, with Löwdin's projections of the states", "program": "our DFT code", "known_error": "In our tests on 61 crystals, our DFT code and VASP agreed within 0.05 eV on a centre and 1 point on a share nine times in ten, but another choice of orbitals often changes a share by 10 to 60% of itself, and typically moves a centre by 0.1 eV, or by 0.3 for an early metal's d and 0.7 for a metal's p."}, "notes": ["Our DFT code projects the states on free atoms' orbitals, made orthogonal by Löwdin's method, and our own script averages over energy, so counts and shares are approximate.", "A shell's centre is the mean energy of the middle 80% of its filled states, over all its element's atoms, and its marks are the means around their 10% and 90% points. Its count includes its share of the bonds, so a formally empty shell has one too.", "Energies are from the Fermi level, and states are counted down to −12 eV, or −17 for Sc 3d, Ga 4s, Ga 4p and Al 3p. A shell may have gaps between its marks, so its centre is a mean and needn't be a level. Weight in a distant band can pull a mark far out, and the centre too.", "Densities of states are of both spins, and are converged to about 5%, except beside narrow peaks and in dips. Those at the Fermi level are averaged over about 0.1 eV, so beside a steep edge they take in its tail.", "The rest of the states lies in shells that aren't named, such as most elements' outer s, or in no orbital, as between the atoms. Most metals' empty p shells aren't projected on, so their neighbours' counts and shares take in part of that weight.", "The d shell of Sc is wide enough to take in part of the neighbours' states, so its weight in the filled states and at the Fermi level can be too high.", "These states are calculated without spin–orbit coupling, which would split Pt 5d."], "structure": {"cell": {"a": 4.247, "c": 8.71}, "sites": [["Sc", "2d", "1/3", "2/3", 0.2489], ["Pt", "2d", "1/3", "2/3", 0.5886], ["Pt", "2d", "1/3", "2/3", 0.9096], ["Ga", "1a", 0, 0, 0], ["Al", "1b", 0, 0, 0.5]], "relaxed_in": "r²SCAN", "starting_structure": "a calculated one from the Open Quantum Materials Database"}, "values": {"filled_shells": {"Sc 3d": {"electrons_per_atom": 1.7, "centre_eV": -2.58, "lower_mark_eV": -5.9, "upper_mark_eV": -0.3}, "Pt 5d": {"electrons_per_atom": 9.0, "centre_eV": -3.68, "lower_mark_eV": -5.5, "upper_mark_eV": -1.8}, "Ga 4s": {"electrons_per_atom": 1.3, "centre_eV": -7.08, "lower_mark_eV": -9.3, "upper_mark_eV": -1.5}, "Ga 4p": {"electrons_per_atom": 2.3, "centre_eV": -3.86, "lower_mark_eV": -6.6, "upper_mark_eV": -0.4}, "Al 3p": {"electrons_per_atom": 2.2, "centre_eV": -3.84, "lower_mark_eV": -6.7, "upper_mark_eV": -0.5}}, "states_at_the_fermi_level_per_eV_per_atom": 0.62, "mean_states_per_eV_per_atom_in_ranges_from_the_fermi_level": {"−1.5 to 0 eV": 0.49, "−0.3 to 0 eV": 0.47, "0 to 0.3 eV": 0.59, "0 to 1.5 eV": 0.34}, "shares_at_the_fermi_level_percent": {"Sc 3d": 32, "Al 3p": 18, "Pt 5d": 17, "Ga 4p": 16, "Ga 4s": 1, "the rest": 16}, "states_at_the_fermi_level_per_eV_per_atom_of_its_element": {"Sc 3d": 0.78, "Pt 5d": 0.21, "Ga 4s": 0.039, "Ga 4p": 0.81, "Al 3p": 0.87}}, "ground_state": {"method": "r²SCAN", "program": "our DFT code", "energy_above_hull_meV_per_atom": 15, "magnetic_order": "none"}, "notes_on_the_results": {"notes": ["Within 1.5 eV of the Fermi level the density of states, per eV and atom and averaged over about 0.1 eV, is highest (0.80) at the lower end of that range. Within 1.5 eV of the Fermi level it is lowest (0.16) at +1.20 eV."]}, "run_times": {"this_property": ["Our DFT code, r²SCAN single point with density of states (8 atoms, 400 k-points, 2,592-point k-mesh for the density of states): 15 s on 16 vCPUs (AMD EPYC)."]}}